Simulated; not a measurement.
{"formula": "Rb4AgF5", "space_group": "I4", "property": "spin–orbit splittings at the band edges", "method": {"name": "r²SCAN with spin–orbit coupling", "program": "dft", "known_error": "In our tests on 11 semiconductors with no atom heavier than tellurium, r²SCAN's split-off energies were typically 5% under the measured ones (in Carrier and Wei, arXiv:cond-mat/0403409), while its gaps are usually too narrow, and its spin splittings have had only one test against measurement (Sakano et al., arXiv:1205.3005)."}, "notes": ["The bands, and so the gap, were made self-consistent with spin–orbit coupling, with no atom moved.", "Coordinates of k are in the reciprocal axes of the conventional cell.", "The remaining notes are on the crystal's structure and ground state.", "r²SCAN puts Cu's and Ag's filled d levels too high, so such a compound's gap is typically 1 to 2 eV too narrow, and can close."], "structure": {"cell": {"a": 8.616, "c": 5.577}, "sites": [["Rb", "8c", 0.0975, 0.2957, 0], ["Ag", "2a", 0, 0, 0.4803], ["F", "2a", 0, 0, 0.0378], ["F", "8c", 0.0898, 0.2757, 0.5022]], "relaxed_in": "r²SCAN", "starting_structure": "a calculated one from the Alexandria database"}, "values": {"r²SCAN_gap_without_the_coupling_eV": 3.3, "r²SCAN_gap_with_the_coupling_eV": 3.25, "valence_top_at": "near k = (0, 0, 0.3)", "conduction_bottom_at": "Γ", "valence_spin_splitting_meV": 1, "conduction_spin_splitting_meV": 0, "conduction_spin_splitting_coefficient_α_eV_Å": "under 0.05"}, "ground_state": {"method": "r²SCAN", "program": "dft", "energy_above_hull_meV_per_atom": 32, "magnetic_order": "none"}, "notes_on_the_results": {"notes": ["Without the coupling, neither edge is a threefold level that lies clear of the other bands, so no split-off energy is given.", "Spins at the valence edge: the band's two branches lie 1.2 meV apart. The edge is a valley away from the k-points at which time reversal makes them meet, so it has no linear coefficient.", "Spins at the conduction edge: the band's two branches lie within 1 meV of each other. Near Γ they have no splitting that is linear in k, or one with a coefficient under 0.05 eV Å."]}, "run_times": {"this_property": ["r²SCAN+SOC single point with band energies (10 atoms, 45 k-points, with a search for the band edges over many further k-points): 34 s on 16 vCPUs (Intel Xeon)."]}}